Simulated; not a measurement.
{"formula": "Sc2IrPt", "space_group": "P4/mmm", "property": "plasma frequency and Fermi velocity", "method": {"name": "r²SCAN", "program": "The DFT code and BoltzTraP2 26.3.1", "known_error": "In our tests on 28 metals, its plasma frequencies missed the measured ones by 13% in the median and were mostly too high, most of all in the magnets Fe and FeSn, at 1.7 and 2.6 times the measured."}, "notes": ["BoltzTraP2 interpolated the bands from 660 irreducible k-points. The sums over the Fermi surface are at 300 K, without spin–orbit coupling. The plasma frequency is Drude's, unscreened. All electrons are taken to have one mean free path λ, which isn't calculated. Correlations that make electrons heavier are left out."], "caution": "The crystal's structure or ground state is in some doubt; see the notes after the results.", "structure": {"cell": {"a": 3.189, "c": 6.737}, "sites": [["Sc", "2g", 0, 0, 0.2456], ["Ir", "1c", 0.5, 0.5, 0], ["Pt", "1d", 0.5, 0.5, 0.5]], "relaxed_in": "r²SCAN", "starting_structure": "a calculated one from the Alexandria database"}, "values": {"plasma_frequency_eV": 5.96, "rms_fermi_velocity_1e5_m_per_s": 7.62, "resistivity_times_mean_free_path_1e-16_ohm_m2": 11.1, "lowest_plasma_frequency_eV": 5.09, "highest_plasma_frequency_eV": 7.4, "resistivity_times_mean_free_path_along_best_axis_1e-16_ohm_m2": 7.62, "resistivity_times_mean_free_path_along_worst_axis_1e-16_ohm_m2": 14.3}, "ground_state": {"method": "r²SCAN", "program": "dft", "energy_above_hull_meV_per_atom": 13, "magnetic_order": "none"}, "notes_on_the_results": {"notes": ["The plasma frequency is 5.09 eV in the ab plane and 7.40 along c, with a root mean square of 5.96. On their own k-mesh, these sums have 0.40 states per eV and atom at the Fermi level.", "The resistivity times λ is 14.3 × 10⁻¹⁶ Ω m² in the ab plane and 7.62 along c, with a harmonic mean of 11.1.", "The remaining notes are on the crystal's structure and ground state.", "Learned potentials relaxed some other structures of this formula and put them higher, and DFT didn't calculate them, so one may still be lower."]}, "run_times": {"this_property": ["r²SCAN single point with band energies, 5 runs (4 atoms, 576 k-points): from 10 s (bands at 108 k-points) to 17 s (bands at 660 k-points) on 4 vCPUs (AMD EPYC), summing to 70 s.", "BoltzTraP2, band interpolation and Boltzmann transport, 3 runs (4 atoms, 5 bands): from 12 s (288 irreducible k-points) to 16 s (660 irreducible k-points) on 4 vCPUs (Intel Xeon), summing to 42 s.", "Together these used 7.5 vCPU-minutes."]}}